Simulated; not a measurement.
{"formula": "Tl3Sm3HfS8", "space_group": "R-3m", "property": "band gap", "method": {"name": "HSE06, without phonons or spin–orbit coupling, but for the values that name the coupling", "program": "our DFT code", "known_error": "In our tests on six semiconductors with 4f electrons in the core, HSE06's gap was narrower than the measured one, mostly an edge of absorption, by 0.35 eV on average and by up to 0.6."}, "notes": ["Real 4f levels can lie within the gap, and absorb light below it.", "Coordinates of k are in the reciprocal axes of the conventional cell.", "The remaining notes are on the crystal's structure and ground state.", "Sm is calculated as trivalent, with its 4f electrons held in the core, so their moment and levels are left out. Its PAW file is pslibrary's, regenerated with an added f projector that was set by agreement with VASP.", "Sm's empty 4f level may really lie below the conduction band, and narrow the gap.", "The ground state's values with spin–orbit coupling are our DFT code's without it, plus the changes that VASP finds in r²SCAN, since our DFT code can't add it with our PAW files that hold 4f electrons in the core."], "structure": {"cell": {"a": 7.975, "c": 22.491}, "sites": [["Tl", "9d", 0.5, 0, 0.5], ["Sm", "9e", 0.5, 0, 0], ["Hf", "3a", 0, 0, 0], ["S", "6c", 0, 0, 0.2649], ["S", "18h", 0.1543, 0.8457, 0.0648]], "relaxed_in": "r²SCAN+rVV10", "starting_structure": "a calculated one from the Alexandria database"}, "values": {"band_gap_eV": 1.67, "gap_type": "direct", "valence_top_at": "zone-boundary point k = (0, 0, 1.5)", "conduction_bottom_at": "zone-boundary point k = (0, 0, 1.5)", "least_direct_gap_eV": 1.67, "band_gap_with_spin_orbit_eV": 1.64, "least_direct_gap_with_spin_orbit_eV": 1.64}, "ground_state": {"method": "r²SCAN+rVV10", "program": "our DFT code", "energy_above_hull_meV_per_atom": 31, "band_gap_eV": 1.26, "band_gap_with_spin_orbit_eV": 1.23, "magnetic_order_without_4f_moments": "none"}, "notes_on_the_results": {"notes": ["The gap with spin–orbit coupling is HSE06's, less the 0.03 eV that the coupling takes from the gap in VASP's r²SCAN on this structure. That is only an estimate. The least direct gap with it is estimated in the same way. The coupling can't be added in our DFT code, since our PAW files with 4f electrons in the core are only scalar-relativistic."]}, "run_times": {"this_property": ["Our DFT code, HSE06 single point (15 atoms, 50 k-points): 98 s on 16 vCPUs (Intel Xeon)."]}}